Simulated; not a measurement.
{"series": "Capture at the (+2/+1) level of Co on a cation's site, in several hosts", "what_changes": "the host", "about": "These values are gathered from the members' own records, and the series may have further members that aren't given here. A pair of members is compared in the methods that have both. The methods disagree on it if two put it in opposite orders, each by more than any stated margin, and it's otherwise too close to tell if one is within that margin. Signs are counted likewise. A percentage is null where the mean size is within the margin. Agreement between methods doesn't show that they're right.", "quantities": [{"quantity": "the level above the valence band, in eV", "methods_and_checks": ["DFT, in supercells of 120 to 224 sites, with the screened hybrid HSE06, r²SCAN with 1/ε∞ of exact exchange (DD-r²SCAN), the middle-range hybrid HISS and plain r²SCAN. Each has its own band edges and its own curves, along the line between the two charges' minima. A small v is a vacancy. HSE06's levels passed their lab check, missing 55 measured ones, mostly in Si, Ge and GaN, by 0.13 eV on average (10% of the gap), while HISS's and r²SCAN's failed it. HSE06's differences within a host missed by 0.14 eV, nearly their own mean size, its only three in oxides were about 0.4 eV too shallow, and no gate oxide or silicon nitride was checked."], "members": [{"member": "Co_Ti in rutile TiO₂", "note": "+1 is never the stable charge. Its own record has further notes. The search for starts, in HSE06 or r²SCAN, met a state well under its own lowest Co_Ti(+2), at this charge or another, in which the host had rearranged further or another defect had formed. That state wasn't taken as a start.", "HSE06": 0.52, "DD-r²SCAN": 0.63, "HISS": 1.04}, {"member": "Co_La in hexagonal La₂O₃", "note": "Its own record has further notes. It's outside the gap in r²SCAN. The search for starts, in HSE06 or r²SCAN, met a state well under its own lowest Co_La(+2), at this charge or another, in which the host had rearranged further or another defect had formed. That state wasn't taken as a start.", "HSE06": 0.61, "DD-r²SCAN": 1.16, "HISS": 1.18, "r²SCAN": -0.04}, {"member": "Co_Zr in monoclinic ZrO₂", "note": "Its own record has further notes. It's outside the gap in r²SCAN. The search for starts, in HSE06 or r²SCAN, met a state well under its own lowest Co_Zr(+2), at this charge or another, in which the host had rearranged further or another defect had formed. That state wasn't taken as a start. The search for starts, in HSE06 or r²SCAN, met a state well under its own lowest Co_Zr(+1), at this charge or another, in which the host had rearranged further or another defect had formed. That state wasn't taken as a start.", "HSE06": 0.43, "DD-r²SCAN": 0.83, "r²SCAN": -0.15}, {"member": "Co_Y in bixbyite Y₂O₃", "note": "It lies on site 2 of Y's 2 kinds (6 O at a mean 2.28 Å in the crystal). Its own record has further notes. It's outside the gap in r²SCAN. The search for starts, in HSE06 or r²SCAN, met a state well under its own lowest Co_Y(+2), at this charge or another, in which the host had rearranged further or another defect had formed. That state wasn't taken as a start.", "HSE06": 0.65, "DD-r²SCAN": 1.4, "HISS": 1.18, "r²SCAN": -0.04}, {"member": "Co_Mg in rock-salt MgO", "note": "Its own record has further notes.", "HSE06": 0.44, "DD-r²SCAN": 1.17, "HISS": 0.66, "r²SCAN": 0.09}], "agreement": {"margin": 0.03, "all methods": {"on_each_member's_sign": {"agree": 2, "disagree": 3}, "on_each_pair's_order": {"agree": 4, "disagree": 4, "too_close_to_tell": 2}}, "DD-r²SCAN against HSE06": {"on_each_member's_sign": {"agree": 5, "disagree": 0}, "on_each_pair's_order": {"agree": 6, "disagree": 2, "too_close_to_tell": 2}, "mean_difference": 0.508, "mean_absolute_difference_as_percent_of_the_mean_size": 95.8, "mean_absolute_difference_in_changes_between_members_as_percent_of_their_mean_size": 263.9}, "HISS against HSE06": {"on_each_member's_sign": {"agree": 4, "disagree": 0}, "on_each_pair's_order": {"agree": 5, "disagree": 0, "too_close_to_tell": 1}, "mean_difference": 0.46, "mean_absolute_difference_as_percent_of_the_mean_size": 82.9, "mean_absolute_difference_in_changes_between_members_as_percent_of_their_mean_size": 147.2}, "r²SCAN against HSE06": {"on_each_member's_sign": {"agree": 1, "disagree": 3}, "on_each_pair's_order": {"agree": 2, "disagree": 2, "too_close_to_tell": 2}, "mean_difference": -0.568, "mean_absolute_difference_as_percent_of_the_mean_size": 106.6, "mean_absolute_difference_in_changes_between_members_as_percent_of_their_mean_size": 131.3}}}, {"quantity": "the mean of the two charges' relaxation energies, in eV", "methods_and_checks": ["DFT, in supercells of 120 to 224 sites, with the screened hybrid HSE06, r²SCAN with 1/ε∞ of exact exchange (DD-r²SCAN), the middle-range hybrid HISS and plain r²SCAN. Each has its own band edges and its own curves, along the line between the two charges' minima. A small v is a vacancy. These missed their lab check: 20 in HSE06, mostly in GaN, were too large by 0.17 eV on average (53% of their mean), as an offset and not a factor, though changes within a host were good to 28%."], "members": [{"member": "Co_Ti in rutile TiO₂", "note": "+1 is never the stable charge. Its own record has further notes. HSE06's, DD-r²SCAN's and HISS's rest on an extended curve.", "HSE06": 1.07, "DD-r²SCAN": 1.08, "HISS": 1.41}, {"member": "Co_La in hexagonal La₂O₃", "note": "Its own record has further notes. HSE06's and r²SCAN's rest on an extended curve.", "HSE06": 1.08, "DD-r²SCAN": 1.14, "HISS": 1.2}, {"member": "Co_Zr in monoclinic ZrO₂", "note": "Its own record has further notes. HSE06's, DD-r²SCAN's and r²SCAN's rest on an extended curve. In DD-r²SCAN Co_Zr(+1) changes its electronic state on the way to the conduction band, probably as its remaining hole hops to the carrier's atom.", "HSE06": 1.11, "DD-r²SCAN": 1.2}, {"member": "Co_Y in bixbyite Y₂O₃", "note": "It lies on site 2 of Y's 2 kinds (6 O at a mean 2.28 Å in the crystal). Its own record has further notes. r²SCAN's rests on an extended curve.", "HSE06": 1.1, "DD-r²SCAN": 1.28, "HISS": 1.33, "r²SCAN": 0.79}, {"member": "Co_Mg in rock-salt MgO", "note": "Its own record has further notes.", "HSE06": 0.94, "DD-r²SCAN": 0.95, "HISS": 1.01, "r²SCAN": 0.86}]}, {"quantity": "the classical barrier to capturing a hole, in eV, where the level is in the gap and the curves give one under 2.5", "methods_and_checks": ["DFT, in supercells of 120 to 224 sites, with the screened hybrid HSE06, r²SCAN with 1/ε∞ of exact exchange (DD-r²SCAN), the middle-range hybrid HISS and plain r²SCAN. Each has its own band edges and its own curves, along the line between the two charges' minima. A small v is a vacancy. These missed their lab check: half of 16 in HSE06 were 0.12 to 2.3 eV where the measured activation energy is under 0.09, so a high one doesn't show that the real capture is slow."], "members": [{"member": "Co_Ti in rutile TiO₂", "note": "+1 is never the stable charge. Its own record has further notes. HSE06's, DD-r²SCAN's and HISS's rest on an extended curve.", "HSE06": 0.08, "DD-r²SCAN": 0.05, "HISS": 0.03}, {"member": "Co_La in hexagonal La₂O₃", "note": "Its own record has further notes. HSE06's and DD-r²SCAN's rest on an extended curve.", "HSE06": 0.04, "DD-r²SCAN": 0.0, "HISS": 0.0}, {"member": "Co_Zr in monoclinic ZrO₂", "note": "Its own record has further notes. DD-r²SCAN's rests on an extended curve.", "DD-r²SCAN": 0.02}, {"member": "Co_Y in bixbyite Y₂O₃", "note": "It lies on site 2 of Y's 2 kinds (6 O at a mean 2.28 Å in the crystal). Its own record has further notes. HSE06's and DD-r²SCAN's rest on an extended curve.", "HSE06": 0.04, "DD-r²SCAN": 0.01, "HISS": 0.0}, {"member": "Co_Mg in rock-salt MgO", "note": "Its own record has further notes.", "HSE06": 0.06, "DD-r²SCAN": 0.02, "HISS": 0.03}]}]}